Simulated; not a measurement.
{"property": "core-level binding energies and their shifts (XPS)", "surface": "Mo(110), with half a layer of O in threefold hollows (2×1)", "species": "Hacac (acetylacetone (enol)), adsorbed whole. 1 of its O is bonded to 2 Mo of the surface. It donates 1 hydrogen bond.", "structure_from": "r²SCAN+rVV10 in our DFT code relaxed it, after a search with a learned potential. It's the lowest structure found in which the adsorbate stays whole, but the search also met a lower product of a reaction. In that functional it lies at -1.28 eV from the clean slab and the free adsorbate.", "series": ["Core levels after adsorption of the β-diketones on Mo(110), with half a layer of O in threefold hollows (2×1), changing the end groups", "Core levels after adsorption of Hacac on metals with adsorbed O, changing the metal, with its usual cover of O", "Core levels after adsorption of Hacac on the metals, nitrides and oxides that meet in selective deposition, changing the surface"], "slab": "The slab was cut from the bulk crystal, with 4 atomic layers. The lowest 2 are held at the bulk's places. Here its cell has 64 Mo, 10 O, 5 C and 8 H in all, on 1.12 nm², which makes 0.89 of the added species per nm². The pattern of O is borrowed from W(110).", "definition": "A binding energy is the energy that takes one electron out of that atom's core shell, with the other electrons relaxed and the nuclei held, as in the main line of an X-ray photoelectron spectrum (XPS). It counts from the Fermi level. For a shift from a gas, the clean face's work function is added. A shift is this line less the other, so that a positive one is a higher binding energy. Its initial-state part is the change in the depth of the shell's Kohn–Sham level without a hole, and its final-state part is the rest, which is negative where the hole is better screened. Satellites, multiplets and vibrations are left out.", "method": "Plane-wave PAW DFT in VASP 6.6.1, in r²SCAN, RPBE and PBEsol, all on that one structure, with a cutoff of 450 eV, real-space projectors, Gaussian smearing of 0.15 eV, a Γ-centred 3×3 mesh, and the Coulomb kernel cut off across the vacuum. The PAW files are Mo_sv, O, C and H. Each energy is the difference of two self-consistent total energies, with and without the hole (ΔSCF). The hole is spherical and has no spin, and the rest of the core is frozen. The runs have no spin. The electron goes to the Fermi level. Our own classical correction, for a charge and its mirror image with the calculated dipole, takes out the repulsion of the hole's periodic images. Charges are Bader's, from critic2, and count the hole's own. They're only a rough guide to a shift, since a hole makes its atom's basin swell, and the border between two atoms of one element moves easily. So a species' gain of Bader electrons overstates what the hole draws from the slab, most of all where its atom is bonded to the surface. A bond here is a distance within about 0.4 Å of the sum of two covalent radii.", "scale": "The calculation gives only differences, so each functional is made to match one measured line of each element, which no shift depends on: O 1s at 539.9 eV in H2O gas (as given by Ozaki et al., 2016); C 1s at 290.84 eV in CH4 gas (as given by Wang and Chong, 2025); Mo 3d5/2 at 227.9 eV from the Fermi level in molybdenum (as given by the X-Ray Data Booklet).", "known_errors": "Our lab check was on faces of metals, clean and with atoms or small molecules. r²SCAN missed 19 measured shifts of the substrate's own top atoms by 0.07 eV on average, or 20% of their mean size (RPBE by 0.06 eV and PBEsol by 0.06 eV), and by 0.1 at most, and had the right sign in 15 of the 15 of 0.2 eV or more. It missed 34 binding energies by 0.20 eV on average, or 0.05% (RPBE by 0.26 eV and PBEsol by 0.27 eV), and by 0.7 at most. In a change of those from one species or surface to another it missed by 0.29 eV, or 23% of the changes' mean size. That met our own marks. It had no case like this one, with such a species on this sort of substrate, so these values' errors may be larger. On the molecules by which we chose the PAW files, r²SCAN's shifts differed on average from those of all-electron PySCF, whose whole core relaxes, by 0.03 eV for O (2%; 8 molecules; 0.05 eV in the final-state part alone), 0.05 eV for C (1%; 10 molecules; 0.03 eV in the final-state part alone) and 0.17 eV for Mo (3%; 4 molecules; 0.04 eV in the final-state part alone). In tests on Al, Cu or Ru, a line moved by 0.02 eV on average and 0.07 at most with the holes twice as far apart, at the same coverage (6 holes, in PBEsol); by 0.01 eV on average and 0.02 at most with a finer k-mesh (6 holes, in PBEsol); by 0.04 eV on average and 0.14 at most with a cutoff of 600 eV and exact projectors (6 holes, in r²SCAN). At the top of a tall species the holes' distance moved one by 0.11 eV. No thicker slab of a metal was tested. No shift of a surface species from a free molecule was checked against measurements, and such a one also has the error of the face's vacuum level. The lines are for this coverage, and include the field of the species in the other cells. In three PBEsol tests outside metals, a quarter of the coverage moved a line by 0.14 to 0.37 eV, or 14 to 27% of the species' change to the vacuum level. A line also depends on its structure: bonds 0.02 Å shorter moved one molecule's Hf 4f by 0.22 eV.", "substrate": {"about": "Its own lines are of a hole in a supercell of 64 atoms of the bulk crystal, at the slab's calculated lattice. The scales' crystals have lattices of their own, so even a pure metal's line can differ a little from the one that sets its scale.", "binding_energy_eV": {"Mo 3d5/2": {"r²SCAN": 227.9, "RPBE": 227.9, "PBEsol": 227.9}}, "clean_face's_work_function_eV": {"r²SCAN": 5.09, "RPBE": 4.9, "PBEsol": 5.16}, "work_function_with_the_species_in_r²SCAN_eV": 3.73}, "lines": [{"line": "O 1s", "atom": "O1", "which_is": "O in Hacac, bonded to C, and to 2 Mo of the surface", "atoms_like_it_with_itself": 1, "bond_lengths_ang": {"C": [1.29], "surface Mo": [2.24, 2.27]}, "height_over_the_clean_face's_outermost_heavy_atom_ang": 0.8, "binding_energy_eV": {"r²SCAN": 532.08, "RPBE": 531.99, "PBEsol": 532.17}, "shifts": [{"from": "free Hacac's O bonded to C", "eV": {"r²SCAN": -0.03, "RPBE": -0.24, "PBEsol": 0.0}, "initial-state_part_in_r²SCAN_eV": 2.83, "final-state_part_in_r²SCAN_eV": -2.86}], "in_r²SCAN": {"bader_charge_without_and_with_the_hole_e": [-1.23, -0.78], "species'_gain_of_bader_electrons_with_the_hole": 0.71, "correction_for_the_hole's_images_already_included_eV": 0.0}}, {"line": "C 1s", "atom": "C2", "which_is": "C in Hacac, bonded to O and 2 C", "atoms_like_it_with_itself": 2, "bond_lengths_ang": {"O": [1.3], "C": [1.39, 1.49]}, "height_over_the_clean_face's_outermost_heavy_atom_ang": 2.8, "binding_energy_eV": {"r²SCAN": 285.97, "RPBE": 285.8, "PBEsol": 285.98}, "shifts": [{"from": "free Hacac's C bonded to O and 2 C (the mean of 2 such atoms, at 292.87 eV in r²SCAN)", "eV": {"r²SCAN": -1.81, "RPBE": -1.93, "PBEsol": -1.72}, "initial-state_part_in_r²SCAN_eV": 1.8, "final-state_part_in_r²SCAN_eV": -3.61}], "in_r²SCAN": {"bader_charge_without_and_with_the_hole_e": [0.63, -0.49], "species'_gain_of_bader_electrons_with_the_hole": 1.08, "correction_for_the_hole's_images_already_included_eV": 0.0}}, {"line": "O 1s", "atom": "O3", "which_is": "O in Hacac, bonded to H and C", "atoms_like_it_with_itself": 1, "bond_lengths_ang": {"H": [1.02], "C": [1.3]}, "hydrogen_bonds": ["donated to O, 1.51 Å from the H"], "height_over_the_clean_face's_outermost_heavy_atom_ang": 2.2, "binding_energy_eV": {"r²SCAN": 532.82, "RPBE": 532.73, "PBEsol": 532.78}, "shifts": [{"from": "free Hacac's O bonded to H and C", "eV": {"r²SCAN": -0.77, "RPBE": -0.94, "PBEsol": -0.78}, "initial-state_part_in_r²SCAN_eV": 1.67, "final-state_part_in_r²SCAN_eV": -2.44}], "in_r²SCAN": {"bader_charge_without_and_with_the_hole_e": [-1.24, -0.77], "species'_gain_of_bader_electrons_with_the_hole": 0.72, "correction_for_the_hole's_images_already_included_eV": -0.01}}, {"line": "C 1s", "atom": "C4", "which_is": "C in Hacac, bonded to 3 H and C", "atoms_like_it_with_itself": 1, "bond_lengths_ang": {"H": [1.09, 1.09, 1.09], "C": [1.49]}, "height_over_the_clean_face's_outermost_heavy_atom_ang": 2.5, "binding_energy_eV": {"r²SCAN": 284.95, "RPBE": 284.93, "PBEsol": 284.89}, "shifts": [{"from": "free Hacac's C bonded to 3 H and C (the one at 290.88 eV in r²SCAN, 1.50 Å from its heavy neighbour)", "eV": {"r²SCAN": -0.84, "RPBE": -0.96, "PBEsol": -0.84}, "initial-state_part_in_r²SCAN_eV": 1.16, "final-state_part_in_r²SCAN_eV": -2.0}], "in_r²SCAN": {"bader_charge_without_and_with_the_hole_e": [0.05, -1.13], "species'_gain_of_bader_electrons_with_the_hole": 0.62, "correction_for_the_hole's_images_already_included_eV": -0.05}}, {"line": "C 1s", "atom": "C5", "which_is": "C in Hacac, bonded to 3 H and C", "atoms_like_it_with_itself": 1, "bond_lengths_ang": {"H": [1.09, 1.09, 1.09], "C": [1.49]}, "height_over_the_clean_face's_outermost_heavy_atom_ang": 3.8, "doubt": "With a hole in every cell the work function is under 2 eV, so the species probably draws too many electrons. In one such test, putting the holes twice as far apart cut those by 30%, and the line by 0.11 eV.", "binding_energy_eV": {"r²SCAN": 285.66, "RPBE": 285.64, "PBEsol": 285.57}, "shifts": [{"from": "free Hacac's C bonded to 3 H and C (the one at 291.21 eV in r²SCAN, 1.49 Å from its heavy neighbour)", "eV": {"r²SCAN": -0.46, "RPBE": -0.57, "PBEsol": -0.47}, "initial-state_part_in_r²SCAN_eV": 1.24, "final-state_part_in_r²SCAN_eV": -1.7}], "in_r²SCAN": {"bader_charge_without_and_with_the_hole_e": [0.05, -1.11], "species'_gain_of_bader_electrons_with_the_hole": 0.72, "correction_for_the_hole's_images_already_included_eV": -0.16}}, {"line": "C 1s", "atom": "C6", "which_is": "C in Hacac, bonded to H and 2 C", "atoms_like_it_with_itself": 1, "bond_lengths_ang": {"H": [1.08], "C": [1.39, 1.41]}, "height_over_the_clean_face's_outermost_heavy_atom_ang": 2.8, "binding_energy_eV": {"r²SCAN": 284.34, "RPBE": 284.26, "PBEsol": 284.34}, "shifts": [{"from": "free Hacac's C bonded to H and 2 C", "eV": {"r²SCAN": -0.7, "RPBE": -0.89, "PBEsol": -0.74}, "initial-state_part_in_r²SCAN_eV": 1.65, "final-state_part_in_r²SCAN_eV": -2.35}], "in_r²SCAN": {"bader_charge_without_and_with_the_hole_e": [0.16, -1.25], "species'_gain_of_bader_electrons_with_the_hole": 0.79, "correction_for_the_hole's_images_already_included_eV": -0.03}}, {"line": "Mo 3d5/2", "atom": "Mo7", "which_is": "surface Mo bonded to 2 O and 10 Mo, and to O of the species", "atoms_like_it_with_itself": 1, "bond_lengths_ang": {"O": [2.04, 2.11], "Mo": "2.59 to 3.19", "species O": [2.27]}, "height_over_the_clean_face's_outermost_heavy_atom_ang": -1.1, "binding_energy_eV": {"r²SCAN": 228.4, "RPBE": 228.36, "PBEsol": 228.36}, "shifts": [{"from": "the substrate's own line", "eV": {"r²SCAN": 0.51, "RPBE": 0.46, "PBEsol": 0.47}, "initial-state_part_in_r²SCAN_eV": 0.59, "final-state_part_in_r²SCAN_eV": -0.08}], "in_r²SCAN": {"bader_charge_without_and_with_the_hole_e": [0.73, 0.28], "correction_for_the_hole's_images_already_included_eV": 0.0}}, {"line": "Mo 3d5/2", "atom": "Mo8", "which_is": "surface Mo bonded to O and 10 Mo, and to O of the species", "atoms_like_it_with_itself": 1, "bond_lengths_ang": {"O": [2.05], "Mo": "2.59 to 3.21", "species O": [2.24]}, "height_over_the_clean_face's_outermost_heavy_atom_ang": -1.1, "binding_energy_eV": {"r²SCAN": 228.26, "RPBE": 228.2, "PBEsol": 228.2}, "shifts": [{"from": "the substrate's own line", "eV": {"r²SCAN": 0.36, "RPBE": 0.3, "PBEsol": 0.31}, "initial-state_part_in_r²SCAN_eV": 0.5, "final-state_part_in_r²SCAN_eV": -0.14}], "in_r²SCAN": {"bader_charge_without_and_with_the_hole_e": [0.58, 0.14], "correction_for_the_hole's_images_already_included_eV": 0.0}}], "agreement_of_the_functionals": {"shifts_whose_sign_they_agree_on": 7, "shifts_whose_sign_they_disagree_on": 0, "other_shifts_within_0.1_eV_of_zero_in_one_or_more": 1, "their_mean_span": "0.14 eV, or 21% of the shifts' mean size"}, "clean_face's_top_atoms'_binding_energies_in_r²SCAN_eV": ["O bonded to 3 Mo, 0.0 Å deep: 530.12", "Mo bonded to 2 O and 10 Mo, 1.1 Å deep: 228.29", "Mo bonded to O and 10 Mo, 1.2 Å deep: 228.05", "Mo bonded to 14 Mo, 3.4 Å deep: 228.01"], "structure": {"about": "In Å, with z along the outward normal. The atoms with lines are numbered, and the rest of the species and the slab's nearest atoms follow.", "cell_ang": [[10.891, 0.0, 0.0], [-3.63, 10.268, 0.0], [0.0, 0.0, 23.0]], "atoms": ["O1 0.00 0.00 0.00", "C2 -2.36 0.02 2.07", "O3 -2.76 -1.02 1.41", "C4 1.28 1.09 1.69", "C5 -3.39 0.48 3.05", "C6 -1.14 0.66 2.00", "Mo7 -1.31 -0.17 -1.85", "Mo8 1.28 -0.16 -1.84", "C -0.01 0.53 1.17", "H 1.56 1.97 1.10", "H 2.08 0.36 1.54", "H 1.20 1.36 2.74", "H -0.98 1.36 2.81", "H -3.77 -0.37 3.62", "H -3.01 1.25 3.72", "H -4.23 0.89 2.48", "H -2.20 -1.34 0.62", "O -1.86 -1.89 -0.74", "O -2.78 0.75 -0.77", "O 2.76 0.75 -0.74", "O 1.79 3.29 -0.77", "Mo 2.16 -2.65 -1.96", "Mo -2.25 2.37 -1.90", "Mo 0.44 -1.44 -4.14", "Mo -0.45 1.10 -4.13", "Mo -0.44 -2.79 -1.90", "Mo -2.27 -1.47 -4.11", "Mo 2.28 1.11 -4.09", "Mo 0.36 2.52 -2.00", "Mo 4.12 -0.21 -1.90", "Mo -4.18 -0.09 -1.97", "O 3.61 -1.83 -0.76", "Mo -3.29 -2.66 -1.99", "Mo 3.21 2.35 -1.91", "Mo -3.16 1.10 -4.10", "Mo 3.17 -1.44 -4.10"]}, "run_times": ["the ground state of a slab in VASP, in PBEsol and then RPBE and then r²SCAN (87 atoms): 2,228 s on 16 vCPUs (Intel Xeon).", "a core hole of a slab in VASP, in PBEsol and then RPBE and then r²SCAN, 8 runs (87 atoms): 2,570 to 6,011 s each on 16 vCPUs (AMD EPYC, Intel Xeon)."]}